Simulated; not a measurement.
{"formula": "Pd2Si", "space_group": "P-62m", "property": "core-level shift in X-ray photoemission", "of": {"line": "Si 2p", "reference": "silicon, in space group 227"}, "method": {"name": "r²SCAN without spin–orbit coupling, with a core electron lifted to the Fermi level on one atom in a supercell of 81 atoms, and the valence electrons relaxed (ΔSCF). Our own script subtracts the reference crystal's result", "program": "VASP 6.6.1, with our DFT code and pydefect 0.10.1 for a charged supercell's images", "known_error": "In our tests on 43 lines of metals it missed the measured shifts by 0.3 eV on average, and Pd's and Pt's in intermetallics were about 0.6 too high."}, "notes": ["The reference is counted from its valence band's top, so the shift is higher than it would be from its Fermi level, by up to its gap. The reference's hole is corrected for its periodic images, and that is subtracted with it.", "The sites of Si are numbered as the structure lists them, and a value without a site is the mean over its atoms.", "A positive shift is a higher binding energy than the reference's. The initial-state part is from the level's depth in the ground state, and the screening part is positive where the hole is screened less well than in the reference. Satellites, vibrations and surfaces are left out.", "The level's depth is from the crystal's own cell, and the screening part from two runs of the supercell with the same settings, with the hole and without. There the hole's atom is a species of its own, and the others may have softer PAW files.", "The reference was calculated at its measured structure."], "values": {"binding_energy_from_the_fermi_level_eV": 99.57, "binding_energy_shift_eV": 0.78, "initial_state_part_eV": 1.13, "screening_part_eV": -0.35, "binding_energy_from_the_fermi_level_by_site_eV": {"Si1": 99.53, "Si2": 99.59}, "binding_energy_shift_by_site_eV": {"Si1": 0.74, "Si2": 0.8}, "initial_state_part_by_site_eV": {"Si1": 1.01, "Si2": 1.2}, "screening_part_by_site_eV": {"Si1": -0.26, "Si2": -0.39}, "counted_from": "the Fermi level", "reference_counted_from": "the valence band's top"}, "structure": {"cell": {"a": 6.463, "c": 3.51}, "sites": [["Pd", "3f", 0.3937, 0, 0], ["Pd", "3g", 0.7355, 0, 0.5], ["Si", "1a", 0, 0, 0], ["Si", "2d", "1/3", "2/3", 0.5]], "relaxed_in": "r²SCAN", "starting_structure": "a measured one from the Crystallography Open Database"}, "ground_state": {"method": "r²SCAN", "program": "our DFT code", "energy_above_hull_meV_per_atom": 0, "magnetic_order": "none"}, "run_times": {"this_property": ["Our DFT code, r²SCAN DFPT permittivity and Born charges with their ground state (2 atoms, 9×9×9 k-mesh, 9×9×9 k-mesh for the density and further k-points of its own for the field's response): 3 s on 4 vCPUs (AMD EPYC).", "pydefect, image-charge correction: 2 s on 4 vCPUs (AMD EPYC).", "Its runs, timed or not, include those on its reference."]}}